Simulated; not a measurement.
{"formula": "Sr3SiO5", "space_group": "I4/mcm", "property": "surface energy and band edges", "of": {"face": "(1 0 0)", "termination": "Sr, with 2 O at 0.33 Å beneath it as cut"}, "method": {"name": "r²SCAN on a slab, with HSE06 for the band edges that are marked so", "program": "dft", "known_error": "In our tests on ten faces, ionisation energies were on average 0.4 eV off in HSE06 and 0.8 in r²SCAN, and up to 1.1 and 1.7 too low (MgO), and seven faces' affinities 0.3 and 0.4 eV off on average, and up to 0.9 and 1.2; the surface energy is untested."}, "notes": ["The cut breaks 26.9 Sr–O (2.48 to 2.86 Å) bonds per nm², for the two new faces together.", "The slab is bare and stoichiometric. A learned potential (PET-OMat) chose its cut and starting positions, from which r²SCAN relaxed it, with its middle held. A reconstruction may have been missed.", "The remaining notes are on the crystal's structure and ground state.", "The gap in r²SCAN is typically 20 to 30% too narrow, by our tests."], "caution": "Some of these results are doubtful; see the notes after them.", "values": {"surface_energy_J_per_m2": 1.08, "ionisation_energy_eV": 3.7, "electron_affinity_eV": -0.95, "ionisation_energy_hse06_eV": 4.42, "electron_affinity_hse06_eV": -1.14, "tensile_surface_stress_averaged_over_directions_N_per_m": 0.4, "outer_atoms_move_out_from_slab_middle_A": {"Sr": -0.21}}, "structure": {"cell": {"a": 6.868, "c": 10.816}, "sites": [["Sr", "4a", 0, 0, 0.25], ["Sr", "8h", 0.1817, 0.6817, 0], ["Si", "4b", 0, 0.5, 0.25], ["O", "4c", 0, 0, 0], ["O", "16l", 0.1331, 0.6331, 0.3421]], "relaxed_in": "r²SCAN", "starting_structure": "a calculated one from the Materials Project", "slab": {"atoms": 90, "thickness_A": 17.2, "surface_cell": {"a": 6.87, "b": 10.82, "gamma": 90.0}}}, "ground_state": {"method": "r²SCAN", "program": "dft", "energy_above_hull_meV_per_atom": 11, "magnetic_order": "none"}, "notes_on_the_results": {"notes": ["Relaxed in a learned potential, the crystal itself gains a little by distorting, which may have lowered this surface energy by up to 0.06 J/m².", "The slab's lowest empty level lies 1.6 eV below the crystal's conduction band. It isn't counted as a state of the face, since it is bound by under 0.7 eV, if at all, and so probably spreads into the vacuum.", "The surface stress isn't converged with thickness: a thinner slab gives 0.9 N/m.", "Another cut of this face gives 1.11 J/m².", "The remaining notes are on the crystal's structure and ground state.", "Another structure of this formula, a measured one (COD 4001112) in space group P4/ncc, lies 5 meV per atom below the crystal."]}, "run_times": {"this_property": ["The learned potential PET-OMat, first guess at the structure, which DFT may not use (18 atoms): 14 s on 4 vCPUs (Intel Xeon).", "The learned potential PET-OMat, screening and relaxations of candidate slabs, 3 runs (at most 128 atoms): from 3.7 min (1 face) to 14 min (12 faces) on 16 vCPUs (AMD EPYC), summing to 24 min.", "r²SCAN relaxation in a fixed cell, 2 runs (54 atoms, 6 k-points, cell with vacuum, 6 steps): 49 s to 2.3 min each on 4 vCPUs (Intel Xeon 6975P-C).", "r²SCAN relaxation in a fixed cell, 6 runs (6 k-points, cell with vacuum): from 22 s (54 atoms, 6 steps) to 2.4 min (108 atoms, 7 steps) on 16 vCPUs, summing to 6.4 min.", "r²SCAN single point, 8 runs: from 18 s (18 atoms, 63 k-points) to 82 s (54 atoms, 6 k-points, cell with vacuum) on 4 vCPUs, summing to 6.8 min.", "r²SCAN single point, 6 runs (cell with vacuum): from 19 s (54 atoms, 4 k-points) to 1.7 min (108 atoms, 6 k-points) on 16 vCPUs (Intel Xeon), summing to 4.2 min.", "r²SCAN single point (72 atoms, 6 k-points, cell with vacuum): 3 s on one H100 GPU.", "r²SCAN single point with band energies, 4 runs (cell with vacuum): from 62 s (90 atoms, 9 k-points, bands at 17 k-points) to 2.3 min (108 atoms, 6 k-points, bands at 17 k-points) on 16 vCPUs, summing to 6.2 min.", "r²SCAN single point with band energies (18 atoms, 3×3×3 k-mesh, bands at 1 k-point): 7 s on 4 vCPUs (Intel Xeon).", "HSE06 single point with band energies (18 atoms, 3×3×3 k-mesh, bands at 2 k-points): 12 s on 16 vCPUs (AMD EPYC).", "HSE06 single point, 4 runs (cell with vacuum): from 70 s to 1.9 min (both of those: 54 atoms, 4 k-points) on 16 vCPUs (Intel Xeon), summing to 6.3 min.", "Together these used 13 vCPU-hours and 3 s of an H100.", "These runs were for 4 cuts of its faces together."]}}